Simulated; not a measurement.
{"material": "amorphous SiO₂/largely crystalline HfO₂ with an oxide layer of Hg, at 10.9×10¹⁴ cations/cm²", "family": "thinner and thicker dipole layers between amorphous silica and largely crystalline hafnia", "design": {"dopant": "Hg", "codopant": null, "share": 50, "cations": 12}, "added_cations_1e14_per_cm2": {"Hg": 10.88}, "method": "Learned potentials made this structure. NEP89 quenched the two films, and PET-MAD relaxed them, and then, with every mass set to 25 u, melted the middle of the stack at 5000 K, held it at 3200 K for 4.5 ps, cooled it to 1400 K in 9 ps and then to 100 K, and relaxed it. r²SCAN at 500 eV (PAW, Γ point, dipole correction) then relaxed it for up to 12 steps, towards 0.12 eV/Å. Atoms tagged 0 stayed where the potentials put them, and those tagged 2 moved as one body. The undoped stacks' and crystalline oxides' values were calculated beforehand in the DFT code, with the same PAW files. A threshold shift is the vacuum step of a blank, which is the same stack with a layer of HfO₂, less this stack's. The blank's layer has as many cations as this one. What HSE06 adds to the blank is taken from a blank with eight. No cell was tested for whether bonds still join the silica to the hafnia.", "check_against_measurements": "At this dose the method failed its check. With La, Al and Y, mean shifts from the blank were 0.37 V off, where predicting no shift gives 0.29, though the three came out in the measured order. From the stack with no layer, which wasn't the check's zero, they were 0.20 V off. The measured values were interpolated or scaled from other doses, and the other elements and quantities are unchecked at this one. No measured shift was compared for Hg.", "limits": "There is no silicon channel, gate metal or fixed charge, and the layer was put at the interface by hand. The potentials have no explicit long-range electrostatics. PET-MAD's energies favour large dipoles more than r²SCAN's do, so it probably exaggerates differences between layers. The slab's free faces can set its gap. The melt's height is fixed by an assumed volume for each oxide, which the added thickness mostly repeats.", "note": "This is one small glass. Its step scatters from glass to glass by 0.6 to 1.2 V, depending on the layer, so only the mean of many is a prediction. A state's shares are as the DFT code divides it among the atoms, and another division would give other shares.", "zero_of_the_shifts": "The blank only adds HfO₂ to HfO₂, which should shift nothing, yet its vacuum step lies 0.41 ± 0.05 V from that of the stack with no layer, for an unknown cause. So the zero of these shifts is unsure by about that much, and those from the blank were mostly more negative than the measured ones.", "left_out_of_the_mean_because": "the gap was under 0.2 eV", "r2SCAN": {"vacuum_step_hafnia_less_silica_eV": -0.961, "slab_gap_eV": 0.025, "highest_filled_state_shares": {"O": 0.82, "Si": 0.02, "Hf": 0.02, "Hg": 0.15}, "lowest_empty_state_shares": {"O": 0.82, "Si": 0.0, "Hf": 0.03, "Hg": 0.15}, "threshold_shift_V": -0.325, "largest_force_left_eV_per_angstrom": 0.105, "dopants": {"Hg": {"effective_coordination_number": 2.23, "oxygen_bond_angstrom": 2.076, "share_of_its_oxygens_on_Si": 0.48, "share_of_its_oxygens_on_Hf": 0.48}}, "Si_O_Si_bridges": 42, "oxygens_on_one_Si": 12, "O_O_bonds": 0}, "structure_from_the_learned_potentials": {"cell_angstrom": [10.5, 10.5, 31.0], "elements": "O O Si Si Si Si O Si O O O Si O O O O O O O O Si Si Si Si O O O O O O O Si O O O O O O Si O Si O O O Si Si Si Si O O Si Si Si O O O Si O O O O O O Si Si Si O O O O O O Hf O O O Hf O Hf O O Hf Hf O Hf O O O O Hf O Hf Hf O O O O O O O O O O O O O O O O Hf O O Hf Hf O Hf O O O O Hf Hf Hf O Hf Hf Hf Hf O O O O O O Hf O O O O Hf Hf O O Hf Hg Hg Hg O O Hg O O O O O O Hg Hg Hg O Hg Hg Hg Hg O Hg O O", "tags": "010000111110011101010010010000100010011011011011111011111011000100110000112111222221222122211122112221212111111212222112121212211211222112112121111111111111111111111111", "positions_angstrom": [[1.488, 1.186, 7.234], [3.476, 1.543, 9.832], [5.208, 3.607, 6.579], [2.001, 6.512, 8.8], [0.108, 1.765, 7.929], [2.524, 10.424, 7.009], [8.758, 3.026, 11.644], [6.79, 0.002, 12.763], [0.606, 1.775, 9.49], [2.231, 3.337, 10.948], [5.888, 1.334, 12.742], [10.142, 4.735, 8.229], [2.964, 9.984, 8.527], [7.518, 5.005, 15.284], [4.541, 9.698, 10.596], [5.708, 10.103, 18.127], [0.076, 7.246, 5.435], [7.413, 2.708, 16.687], [6.92, 10.474, 6.447], [4.123, 7.527, 11.935], [5.449, 0.636, 6.781], [6.545, 5.991, 6.72], [3.502, 4.261, 11.389], [3.738, 6.014, 6.444], [5.057, 3.62, 8.195], [4.526, 3.508, 12.354], [7.717, 6.801, 5.964], [5.443, 2.107, 6.102], [2.614, 6.814, 5.611], [1.752, 9.341, 6.077], [2.211, 7.159, 10.228], [5.653, 4.68, 9.258], [9.348, 0.839, 7.42], [1.266, 7.563, 7.803], [6.564, 8.095, 10.552], [9.539, 5.99, 7.408], [3.376, 6.123, 8.028], [1.377, 7.618, 12.647], [8.292, 4.335, 10.815], [9.103, 8.836, 6.55], [5.262, 8.542, 11.44], [9.278, 8.572, 10.778], [10.342, 3.314, 7.449], [0.104, 3.696, 13.512], [4.929, 2.41, 13.474], [9.23, 7.217, 6.364], [1.982, 1.808, 10.438], [7.463, 3.682, 17.991], [4.36, 4.989, 10.214], [9.173, 4.423, 9.459], [9.431, 2.623, 13.076], [4.172, 0.146, 9.406], [2.6, 6.978, 11.8], [6.762, 4.117, 10.295], [8.441, 5.656, 11.734], [8.278, 2.667, 14.224], [7.251, 3.419, 15.204], [7.96, 9.428, 8.644], [1.75, 0.714, 11.585], [7.504, 10.405, 11.275], [6.523, 4.466, 6.153], [3.907, 4.44, 6.016], [3.986, 0.092, 6.261], [7.84, 9.127, 10.269], [1.427, 7.761, 6.187], [8.323, 10.082, 7.218], [5.741, 3.135, 14.671], [2.726, 5.422, 12.216], [5.176, 6.732, 6.253], [1.083, 5.178, 8.84], [6.45, 5.825, 8.371], [5.37, 0.556, 8.4], [7.506, 1.805, 21.427], [4.008, 3.336, 19.855], [7.513, 4.299, 23.743], [6.133, 7.644, 16.296], [2.329, 9.67, 20.124], [9.355, 5.662, 21.883], [7.514, 8.079, 25.122], [0.518, 6.833, 23.54], [4.013, 4.304, 23.752], [5.764, 5.415, 24.026], [4.012, 8.082, 25.127], [8.876, 4.473, 18.043], [5.764, 0.171, 24.034], [0.513, 4.303, 23.752], [9.263, 1.534, 25.514], [2.133, 2.876, 21.619], [2.262, 1.538, 25.522], [4.013, 2.834, 25.146], [5.764, 1.536, 25.512], [0.536, 6.978, 21.377], [4.014, 7.108, 21.42], [0.506, 0.28, 19.998], [2.264, 9.231, 25.558], [2.263, 3.983, 25.565], [0.497, 5.578, 19.859], [0.498, 10.264, 16.072], [9.26, 3.979, 25.564], [0.516, 9.557, 23.742], [4.006, 1.585, 23.559], [5.776, 8.201, 21.729], [2.262, 6.788, 25.505], [4.079, 8.537, 19.927], [7.512, 1.581, 23.557], [5.804, 2.944, 21.583], [7.544, 5.595, 20.114], [5.657, 5.659, 21.893], [4.391, 6.006, 19.656], [5.741, 4.436, 20.168], [3.92, 0.556, 19.978], [4.001, 6.833, 23.541], [5.759, 9.718, 20.21], [0.515, 8.081, 25.127], [5.765, 9.227, 25.554], [2.263, 0.177, 24.04], [7.513, 9.554, 23.736], [0.106, 7.17, 16.526], [2.218, 9.424, 18.078], [4.012, 9.558, 23.742], [9.202, 9.644, 20.229], [0.513, 2.834, 25.146], [3.908, 1.922, 21.444], [9.264, 6.784, 25.494], [0.491, 1.76, 21.411], [9.263, 5.414, 24.026], [2.263, 5.421, 24.031], [0.43, 8.759, 17.598], [5.747, 0.44, 21.9], [5.766, 3.98, 25.564], [9.276, 8.179, 21.642], [2.257, 0.407, 21.917], [5.762, 6.786, 25.492], [0.515, 1.586, 23.559], [7.513, 2.832, 25.142], [2.662, 1.81, 16.62], [9.216, 2.966, 21.563], [9.262, 9.224, 25.552], [0.163, 2.842, 19.562], [7.5, 7.086, 21.438], [9.265, 0.171, 24.035], [9.989, 1.124, 13.055], [7.512, 6.827, 23.538], [9.31, 4.428, 20.102], [4.69, 8.842, 15.225], [10.175, 6.516, 12.23], [2.284, 4.494, 19.838], [2.189, 8.222, 21.533], [7.551, 0.41, 20.036], [9.347, 10.424, 14.957], [2.319, 5.792, 21.911], [7.528, 10.271, 14.156], [7.43, 8.415, 19.84], [6.078, 4.508, 18.087], [5.775, 9.196, 12.819], [0.361, 8.272, 19.636], [5.194, 6.845, 17.949], [0.126, 10.001, 11.363], [2.463, 10.103, 15.269], [9.198, 9.688, 18.078], [9.111, 5.989, 15.966], [7.503, 8.941, 17.205], [1.816, 2.691, 13.825], [4.27, 0.829, 17.439], [7.456, 3.045, 19.553], [1.308, 2.21, 18.021], [3.57, 1.718, 14.024], [9.261, 0.422, 21.925]]}, "structure_after_r2SCAN": {"cell_angstrom": [10.5, 10.5, 31.0], "elements": "O O Si Si Si Si O Si O O O Si O O O O O O O O Si Si Si Si O O O O O O O Si O O O O O O Si O Si O O O Si Si Si Si O O Si Si Si O O O Si O O O O O O Si Si Si O O O O O O Hf O O O Hf O Hf O O Hf Hf O Hf O O O O Hf O Hf Hf O O O O O O O O O O O O O O O O Hf O O Hf Hf O Hf O O O O Hf Hf Hf O Hf Hf Hf Hf O O O O O O Hf O O O O Hf Hf O O Hf Hg Hg Hg O O Hg O O O O O O Hg Hg Hg O Hg Hg Hg Hg O Hg O O", "tags": "010000111110011101010010010000100010011011011011111011111011000100110000112111222221222122211122112221212111111212222112121212211211222112112121111111111111111111111111", "positions_angstrom": [[1.488, 1.186, 7.234], [3.467, 1.531, 9.86], [5.208, 3.607, 6.579], [2.001, 6.512, 8.8], [0.108, 1.765, 7.929], [2.524, 10.424, 7.009], [8.756, 3.153, 11.758], [6.79, 0.052, 12.704], [0.603, 1.766, 9.495], [2.212, 3.36, 10.931], [5.926, 1.4, 12.652], [10.142, 4.735, 8.229], [2.964, 9.984, 8.527], [7.625, 5.169, 15.128], [4.549, 9.696, 10.591], [5.524, 10.356, 18.036], [0.076, 7.246, 5.435], [7.332, 3.041, 16.742], [6.92, 10.474, 6.447], [4.149, 7.531, 11.935], [5.449, 0.636, 6.781], [6.545, 5.991, 6.72], [3.481, 4.277, 11.377], [3.738, 6.014, 6.444], [5.057, 3.62, 8.195], [4.483, 3.518, 12.355], [7.717, 6.801, 5.964], [5.443, 2.107, 6.102], [2.614, 6.814, 5.611], [1.752, 9.341, 6.077], [2.222, 7.173, 10.225], [5.653, 4.68, 9.258], [9.348, 0.839, 7.42], [1.266, 7.563, 7.803], [6.589, 8.097, 10.548], [9.539, 5.99, 7.408], [3.376, 6.123, 8.028], [1.411, 7.657, 12.644], [8.299, 4.394, 10.823], [9.103, 8.836, 6.55], [5.284, 8.543, 11.424], [9.306, 8.58, 10.751], [10.342, 3.314, 7.449], [0.249, 3.645, 13.521], [5.006, 2.46, 13.454], [9.23, 7.217, 6.364], [1.973, 1.83, 10.444], [7.331, 4.07, 17.996], [4.356, 4.993, 10.21], [9.185, 4.405, 9.47], [9.492, 2.674, 13.129], [4.172, 0.146, 9.406], [2.622, 6.995, 11.792], [6.769, 4.147, 10.312], [8.456, 5.767, 11.665], [8.445, 2.729, 14.383], [7.334, 3.586, 15.184], [7.96, 9.428, 8.644], [1.726, 0.752, 11.619], [7.536, 10.413, 11.247], [6.523, 4.466, 6.153], [3.907, 4.44, 6.016], [3.986, 0.092, 6.261], [7.859, 9.126, 10.254], [1.427, 7.761, 6.187], [8.323, 10.082, 7.218], [5.877, 3.256, 14.557], [2.722, 5.443, 12.207], [5.176, 6.732, 6.253], [1.083, 5.178, 8.84], [6.45, 5.825, 8.371], [5.37, 0.556, 8.4], [7.376, 2.239, 21.408], [3.883, 3.745, 19.87], [7.38, 4.788, 23.731], [6.181, 7.912, 16.345], [2.221, 10.109, 20.074], [9.224, 6.15, 21.841], [7.381, 8.568, 25.11], [0.385, 7.322, 23.528], [3.88, 4.793, 23.74], [5.631, 5.904, 24.014], [3.879, 8.571, 25.116], [8.722, 4.9, 18.05], [5.631, 0.66, 24.023], [0.38, 4.792, 23.74], [9.13, 2.022, 25.503], [2.028, 3.29, 21.534], [2.129, 2.027, 25.51], [3.88, 3.323, 25.134], [5.631, 2.025, 25.5], [0.399, 7.455, 21.381], [3.877, 7.573, 21.434], [0.379, 0.7, 19.988], [2.131, 9.72, 25.547], [2.13, 4.472, 25.553], [0.424, 5.986, 19.884], [0.523, 10.332, 15.872], [9.127, 4.468, 25.552], [0.383, 10.046, 23.73], [3.873, 2.074, 23.547], [5.662, 8.675, 21.684], [2.129, 7.277, 25.494], [3.944, 8.943, 19.905], [7.379, 2.07, 23.545], [5.689, 3.409, 21.58], [7.406, 6.026, 20.119], [5.508, 6.139, 21.859], [4.184, 6.395, 19.63], [5.636, 4.894, 20.185], [3.826, 0.97, 19.93], [3.868, 7.322, 23.53], [5.643, 10.132, 20.158], [0.382, 8.57, 25.115], [5.632, 9.716, 25.542], [2.13, 0.666, 24.028], [7.38, 10.042, 23.724], [0.058, 7.407, 16.62], [2.082, 9.787, 18.073], [3.879, 10.047, 23.73], [9.07, 10.077, 20.19], [0.38, 3.323, 25.135], [3.86, 2.306, 21.431], [9.132, 7.272, 25.482], [0.293, 2.182, 21.375], [9.13, 5.903, 24.014], [2.13, 5.91, 24.019], [0.319, 9.074, 17.581], [5.596, 0.911, 21.852], [5.634, 4.469, 25.553], [9.136, 8.668, 21.647], [2.156, 0.932, 21.888], [5.629, 7.275, 25.481], [0.382, 2.074, 23.548], [7.38, 3.321, 25.131], [2.494, 2.154, 16.588], [9.081, 3.428, 21.545], [9.129, 9.713, 25.54], [0.06, 3.286, 19.558], [7.386, 7.546, 21.429], [9.132, 0.66, 24.023], [9.934, 1.128, 13.009], [7.379, 7.316, 23.526], [9.187, 4.881, 20.097], [4.714, 8.879, 15.118], [10.202, 6.581, 12.184], [2.191, 4.897, 19.929], [2.048, 8.731, 21.539], [7.404, 0.835, 19.998], [9.309, 10.433, 14.867], [2.203, 6.266, 21.883], [7.479, 10.385, 14.137], [7.33, 8.83, 19.785], [5.934, 4.891, 18.082], [5.799, 9.234, 12.789], [0.189, 8.653, 19.628], [5.094, 7.242, 17.966], [0.166, 10.004, 11.278], [2.383, 9.872, 14.977], [9.157, 10.154, 18.019], [9.128, 6.224, 15.923], [7.477, 9.312, 17.191], [1.942, 2.66, 13.952], [4.051, 1.045, 17.3], [7.325, 3.47, 19.566], [1.232, 2.676, 18.02], [3.73, 1.727, 14.136], [9.119, 0.895, 21.878]]}, "run_times": ["melt and quench of 2 cells with the learned potential PET-MAD, 64 runs (168 atoms): 2,185 to 7,542 s each on 4 vCPUs (AMD EPYC, Intel Xeon).", "r²SCAN relaxation, 117 runs (168 atoms): 182 to 1,627 s each on 16 vCPUs (AMD EPYC, Intel Xeon).", "HSE06 single point, 3 runs (168 atoms): 560 to 1,955 s each on 16 vCPUs (AMD EPYC, Intel Xeon)."]}